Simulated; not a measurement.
{"title": "H₂O breaking the Si–O back bond of (*O)₃SiF, on amorphous SiO₂ with 4.1 F per nm², at site 1", "sort": "cleavage of a back bond", "process": "chemical etching, by neutral molecules or atoms in a vacuum, with no ions, light or solvent", "equation": "(*O)₃SiF + H₂O(g) → (*O)₂SiF(OH) + *OH", "notation": "A star marks an atom that is bound to the rest of the solid, a dot a dangling bond, and (g) one molecule or atom in the gas.", "surface": "amorphous SiO₂ with 4.1 F per nm². The values are those of this slab's site 1 alone, and a glass's other sites can differ widely, even with the same formula.", "molecules": ["H₂O, water"], "series": [{"series": "A molecule breaks one of a surface atom's bonds (the proton's relay: none; the surface: amorphous SiO₂ with 4.1 F per nm²; the site: 1; the bond: to *O (a back bond); the atom's end groups: F; the atom's bonds to the solid: 3)", "what_changes": "the etchant", "here": "H₂O"}, {"series": "A molecule breaks one of a surface atom's bonds (the etchant: H₂O; the proton's relay: none; the atom's end groups: F; the atom's bonds to the solid: 3; the kind of bond: one to the solid)", "what_changes": "the surface and its site, and where an atom has unlike bonds the one that breaks", "here": "amorphous SiO₂ with 4.1 F per nm²; site 1; (*O)₃SiF; bond to *O (a back bond)"}, {"series": "A molecule breaks one of a surface atom's bonds (the etchant: H₂O; the proton's relay: none; the surface: amorphous SiO₂ with 4.1 F per nm²; the site: 1; the atom's end groups at first: F; the kind of bond: one to the solid; the earlier steps' gas: HF)", "what_changes": "the number of earlier steps on that atom", "here": "0, (*O)₃SiF, bond to *O (a back bond)"}], "method": {"slab": "The slab was cut from a glass that the learned potential PET-MAD-S 1.6 quenched from the melt, and that r²SCAN+rVV10 relaxed to zero stress. Its lower part is held, and the cut bonds there are capped with H or OH. That potential chose which silanols to condense, and annealed the top, and r²SCAN+rVV10 then chose among several forms. F took the place of every silanol's OH, and one Si bears two. For this record DFT relaxed all but the 34 held atoms of the slab's 95 (Si₂₉H₆O₅₄F₆), in a periodic cell of 12.05 by 12.04 Å at 91° (1.45 nm²) that is 25 Å high. The cell's sides and the held atoms' places were set beforehand, with our DFT code, another plane-wave PAW code.", "dft": "Plane-wave PAW DFT in VASP 6.6.1, with a cutoff of 500 eV, the Γ point alone, Gaussian smearing of 0.01 eV and a dipole correction. Each gas is one molecule in a box, at the same cutoff. The PAW datasets are VASP's F_GW_new, H_GW, O_GW_new and Si, whose projectors are applied in real space on slabs. Structures were converged on r²SCAN+rVV10's own forces, to 0.03 eV/Å unless a doubt says otherwise, by our optimiser, in which a learned potential only chooses the next point. Each energy is then a single point from a fresh start, with its total moment held at a whole number. Where a closed shell on a slab had orbitals that polarise easily, or a narrow gap, a start with opposed moments was tried too, and a triplet if that won, if the gap was narrow or, in r²SCAN+rVV10, if one atom had filled and empty levels close together. A molecule with a small gap was tried at other total moments. Other methods began from r²SCAN+rVV10's moments, and on a slab kept an open shell's total. The lowest state is given, and that search can miss a lower one. The values in HSE06-D3(BJ), rev-vdW-DF2 and RPBE are such single points on r²SCAN+rVV10's structures, and not those methods' own minima or saddles. RPBE has no dispersion term, so can put a state that dispersion binds, as it does a large adsorbed molecule, far too high. Short launches in RPBE start each run, seed its spins, and print the charges of r²SCAN+rVV10's orbitals, which they then hold still. Their energies and forces, of which VASP can warn, aren't used. HSE06's exact exchange is on VASP's coarser grid (PRECFOCK = Fast), which by an estimate puts about 1% of such cases off by 0.02 to 0.05 eV, or over 10% of a small value.", "search": "Paths were searched with the potential PET-MAD (PET-MAD-S 1.6, learned from r²SCAN without spin), with D3(BJ) added. From 3 choices of reacting atoms it relaxed 112 poses with the bonds half made, tried to climb from 16 of them to saddles, and drove the bonds from 10 other starts, and found 26 paths, repeats included. 7 of the lowest paths were then tried in DFT. The record gives one that runs downhill from the gas if there is one, and otherwise the lowest, preferring those without side reactions. Each saddle has a negative curvature in DFT, and was followed down on both sides. A lower path, or another reaction altogether, may exist. Any barrier between the gas and the path's start wasn't searched for in DFT. Beside those counts, a second search from 36 new starts, with another learned potential, offered DFT two further paths. The lowest product was also sought by a second search, from new starts.", "clusters": "A value “on a cluster” is the slab's in HSE06-D3(BJ), plus the named method's less HSE06-D3(BJ)'s on H7FO4Si2, which is cut from each structure around the reacting atoms, with H on its 5 cut bonds. A gas is its own cluster. Those runs are PySCF's, all-electron and scalar-relativistic (X2C), with density fitting and no counterpoise correction. The functionals are in x2c-TZVPPall with added diffuse functions, and the VV10 and rVV10 terms are evaluated on densities that were converged without them. CCSD(T) is on restricted Hartree–Fock orbitals in x2c-TZVPPall, with a frozen core, and without the empty natural orbitals that MP2 and HSE06 hardly fill. MP2 adds those orbitals and the step to x2c-QZVPPall with diffuse functions, without extrapolating. Whatever the cluster leaves out, such as most of a molecule's binding by dispersion, stays the hybrid's. As a test of the cut, the change from r²SCAN+rVV10 to HSE06-D3(BJ) in the barrier differs by 0.10 eV between cluster and slab, or 8% of that value. In six steps of deposition, ωB97M-V's values on a cluster lay a mean 0.07 eV (6%) from its values on the whole slab in our DFT code, mostly binding more, and 0.19 eV (25%) for one adsorption.", "zero_point_terms": "They are harmonic, from the vibrations of 9 atoms at and around the reacting bonds, with all the others held. DFT's are from central differences of 0.03 Å, which soften the turning of an X–H, so that a free H₂'s or HF's reads up to about 200i cm⁻¹. "}, "known_errors": ["Where 17 saddles from the same search were set against experiments, mostly for small molecules on silicon and metals, r²SCAN+rVV10's energy from the gas was off by 0.38 eV on average (70% of their mean size), and too low in 16. Against seven measured activation energies of eliminations from silanes, halodisilanes and germanes in the gas, r²SCAN+rVV10 with zero-point terms was off by 0.18 eV on average (8%), and missed our mark on the changes between like reactions (0.28 eV off, or about 100% of their mean size). On those molecules ωB97M-V (7%) and CCSD(T) (5%) met our marks. The highest step of one atom's removal didn't predict the measured activation energies of eight whole etches of Si and SiO₂, and missed our mark. Three of those, all by halogens or their atoms, had a stage for which no path to a stable product was found, and the other five were off by 0.8 eV on average (about 80%). These checks, and any counts of repeated searches, are from calculations in our DFT code, another code. The quickest 26 of 28 steps that were searched afresh in both codes had the same sort of outcome, though in one a search found only a part of the path. Their r²SCAN+rVV10 barriers and other energies differed by a mean 0.018 eV (under 2%), and by at most 0.05 eV but for two reaction energies (0.13 and 0.28 eV), whose searches probably found different products. The other 2 weren't compared.", "In a random 44 steps with a whole barrier, a harder search from another seed moved that by a mean 0.04 eV (3%), and lowered no highest saddle by over 0.05 eV, but in two it found only a barrier 0.3 or 0.5 eV (5 or 48%) higher. Of eight with a partial or stray path, it lowered one by 1.05 eV (75% of those barriers' mean). Of 11 with no barrier, it gave a saddle in one. ", "Energies are electronic ones, extrapolated to no smearing, with no zero-point, thermal or entropy terms and no spin–orbit coupling. They hold for this slab and coverage, and the slab's size wasn't varied for this case."], "reacting_bonds": {"mechanism_searched": "The reacting Si atom gains OH, and the O atom from which it parts gains H.", "site_and_mechanism": "directly", "bonds_to_form": ["Si74–O96", "O78–H97"], "bonds_to_break": ["O96–H97", "Si74–O78"]}, "outcome": "One saddle was found on the path.", "values": [{"quantity": "barrier", "definition": "The energy of the saddle less that of the adsorbed complex. The path itself starts 0.14 eV above the latter, and no barrier between those two was calculated.", "eV": {"r²SCAN+rVV10": 1.23, "CCSD(T) on a cluster": 1.36, "HSE06-D3(BJ)": 1.22, "rev-vdW-DF2": 1.1, "RPBE": 0.95, "ωB97M-V on a cluster": 1.24}, "agreement": "The slab's 3 methods with dispersion span 0.13 eV, or 11% of r²SCAN+rVV10's value.", "zero_point_term_to_add_eV": {"r²SCAN+rVV10": -0.03}}, {"quantity": "saddle's energy from the gas", "definition": "The energy of the saddle less that of the reactants apart. It's negative where the saddle lies below the gas's level.", "eV": {"r²SCAN+rVV10": 0.89, "CCSD(T) on a cluster": 1.12, "HSE06-D3(BJ)": 0.97, "rev-vdW-DF2": 0.86, "RPBE": 1.2, "ωB97M-V on a cluster": 0.99}, "agreement": "The slab's 3 methods with dispersion agree on the sign, and span 0.11 eV, or 12% of r²SCAN+rVV10's value. RPBE, without dispersion, has the same sign as r²SCAN+rVV10.", "zero_point_term_to_add_eV": {"r²SCAN+rVV10": 0.04}}, {"quantity": "reverse barrier", "definition": "The energy of the saddle less that of the path's end.", "eV": {"r²SCAN+rVV10": 1.91, "CCSD(T) on a cluster": 2.1, "HSE06-D3(BJ)": 2.0, "rev-vdW-DF2": 1.81, "RPBE": 2.05, "ωB97M-V on a cluster": 2.01}, "agreement": "The slab's 3 methods with dispersion span 0.19 eV, or 10% of r²SCAN+rVV10's value.", "zero_point_term_to_add_eV": {"r²SCAN+rVV10": -0.04}}, {"quantity": "largest rise", "definition": "Each method's own largest rise from one state to a later one, between the reactants and the products, among the states that it calculated. In r²SCAN+rVV10 it's from the adsorbed complex to the saddle.", "eV": {"r²SCAN+rVV10": 1.23, "CCSD(T) on a cluster": 1.36, "HSE06-D3(BJ)": 1.22, "rev-vdW-DF2": 1.1, "RPBE": 1.2, "ωB97M-V on a cluster": 1.24}, "agreement": "The slab's 3 methods with dispersion span 0.13 eV, or 11% of r²SCAN+rVV10's value.", "zero_point_term_to_add_eV": {"r²SCAN+rVV10": -0.03}}, {"quantity": "adsorption energy", "definition": "The energy of the adsorbed complex less that of the reactants apart. It's negative where the gas binds, before it reacts. Only places near the reacting sites were searched.", "eV": {"r²SCAN+rVV10": -0.34, "CCSD(T) on a cluster": -0.24, "HSE06-D3(BJ)": -0.25, "rev-vdW-DF2": -0.25, "RPBE": 0.25, "ωB97M-V on a cluster": -0.25}, "agreement": "The slab's 3 methods with dispersion agree on the sign, and span 0.09 eV, or 26% of r²SCAN+rVV10's value. RPBE, without dispersion, has the opposite sign to r²SCAN+rVV10.", "zero_point_term_to_add_eV": {"r²SCAN+rVV10": 0.07}}, {"quantity": "reaction energy", "definition": "The energy of the path's end less that of the reactants apart. It's negative where the step releases energy. The product is the minimum in which this path ends, and may not be the lowest.", "eV": {"r²SCAN+rVV10": -1.02, "CCSD(T) on a cluster": -0.97, "HSE06-D3(BJ)": -1.03, "rev-vdW-DF2": -0.96, "RPBE": -0.86, "ωB97M-V on a cluster": -1.02}, "agreement": "The slab's 3 methods with dispersion agree on the sign, and span 0.07 eV, or 7% of r²SCAN+rVV10's value. RPBE, without dispersion, has the same sign as r²SCAN+rVV10.", "zero_point_term_to_add_eV": {"r²SCAN+rVV10": 0.09}}], "rate_constants": {"about": "log₁₀ of rates in s⁻¹ over one saddle at one site, by harmonic transition-state theory. Each takes its method's energies, and r²SCAN+rVV10's quantum vibrations of the atoms that the zero-point terms cover, with those under 50 cm⁻¹ raised to that. The spread is that of the methods with dispersion. It isn't the whole error, since tunnelling, other paths, anharmonic motion and the other atoms' entropy are left out. None is given where a barrier is too low for the theory, or from a molecule that the method binds by under 3kT. They haven't been checked against measurements, and aren't rates of growth or etching.", "tables": [{"of": "From the gas over the saddle. It's for a free site and an ideal gas at 1 Torr, and holds while adsorbed molecules mostly desorb again. None is given where they would mostly fill the site.", "rates": [{"celsius": 25, "log10_per_second": {"r²SCAN+rVV10": -13.6, "CCSD(T) on a cluster": -17.4, "HSE06-D3(BJ)": -14.9, "rev-vdW-DF2": -12.9, "RPBE": -18.7, "ωB97M-V on a cluster": -15.2}, "spread_in_decades": 4.5}, {"celsius": 250, "log10_per_second": {"r²SCAN+rVV10": -7.0, "CCSD(T) on a cluster": -9.2, "HSE06-D3(BJ)": -7.7, "rev-vdW-DF2": -6.6, "RPBE": -9.9, "ωB97M-V on a cluster": -7.9}, "spread_in_decades": 2.6}, {"celsius": 600, "log10_per_second": {"r²SCAN+rVV10": -3.3, "CCSD(T) on a cluster": -4.7, "HSE06-D3(BJ)": -3.8, "rev-vdW-DF2": -3.1, "RPBE": -5.1, "ωB97M-V on a cluster": -3.9}, "spread_in_decades": 1.6}]}, {"of": "From the adsorbed complex over the saddle. The molecule can desorb instead, so this doesn't rank gases by how readily they react.", "rates": [{"celsius": 25, "log10_per_second": {"r²SCAN+rVV10": -8.6, "CCSD(T) on a cluster": -10.9, "HSE06-D3(BJ)": -8.5, "rev-vdW-DF2": -6.5, "RPBE": null, "ωB97M-V on a cluster": -8.8}, "spread_in_decades": 4.4}, {"celsius": 250, "log10_per_second": {"r²SCAN+rVV10": -0.1, "CCSD(T) on a cluster": -1.4, "HSE06-D3(BJ)": -0.1, "rev-vdW-DF2": 1.1, "RPBE": null, "ωB97M-V on a cluster": -0.2}, "spread_in_decades": 2.5}, {"celsius": 600, "log10_per_second": {"r²SCAN+rVV10": 4.3, "CCSD(T) on a cluster": null, "HSE06-D3(BJ)": null, "rev-vdW-DF2": null, "RPBE": null, "ωB97M-V on a cluster": null}}]}, {"of": "Backwards from the path's end over the saddle.", "rates": [{"celsius": 25, "log10_per_second": {"r²SCAN+rVV10": -19.4, "CCSD(T) on a cluster": -22.5, "HSE06-D3(BJ)": -20.9, "rev-vdW-DF2": -17.7, "RPBE": -21.8, "ωB97M-V on a cluster": -21.0}, "spread_in_decades": 4.8}, {"celsius": 250, "log10_per_second": {"r²SCAN+rVV10": -5.9, "CCSD(T) on a cluster": -7.6, "HSE06-D3(BJ)": -6.7, "rev-vdW-DF2": -4.9, "RPBE": -7.2, "ωB97M-V on a cluster": -6.8}, "spread_in_decades": 2.7}, {"celsius": 600, "log10_per_second": {"r²SCAN+rVV10": 1.3, "CCSD(T) on a cluster": 0.2, "HSE06-D3(BJ)": 0.8, "rev-vdW-DF2": 1.9, "RPBE": 0.5, "ωB97M-V on a cluster": 0.8}, "spread_in_decades": 1.7}]}]}, "notes": ["A separate search over sites and conformers found no product of this equation alone that lies more than 0.05 eV below this path's."], "states": {"about": "All of these are r²SCAN+rVV10's, unless a key names another method. An atom's number is its place in the cell, and a bonded neighbour is any atom within about 1.3 times the sum of the covalent radii, which at a saddle can be a mere contact. Energies count from the surface before the step, with any arriving gas far away. An imaginary wavenumber is from DFT's curvature along a direction that the optimiser's model gave, so its size is roughly a lower limit. Stiff vibrations are the harmonic ones above 1300 cm⁻¹, of the atoms around the reacting bonds alone. A slab's gap and edges are those of the whole thin slab at its k-points, surface states and underside included, so they aren't the material's own. Where a molecule has no bound empty level, its LUMO is a state of its box. The dipole is the whole cell's, and is positive where its positive end is on top. Bader's charges are from VASP's smooth valence density, in basins that critic2 found, and in tests lay up to 0.23 e from those of our DFT code (about 6% of Si's, and 10% of H's). ", "in_order": [{"state": "the surface before the step", "is": "a minimum", "lengths_Å": {"Si74–O78": 1.62}, "bonded_neighbours_Å": {"Si74": "F94 1.56, O77 1.61, O78 1.62, O63 1.64", "O78": "Si71 1.61, Si74 1.62"}, "bader_charges_e": {"Si74": 3.26, "O78": -1.63}, "gap_eV": {"r²SCAN+rVV10": 6.49, "HSE06-D3(BJ)": 7.63}, "band_edges_from_the_vacuum_eV": {"r²SCAN+rVV10": {"highest_filled": -8.84, "lowest_empty": -2.35}, "HSE06-D3(BJ)": {"highest_filled": -9.82, "lowest_empty": -2.19}}, "dipole_e_Å": -0.9, "angles_deg": {"Si74–O78–Si71": 155}}, {"state": "the arriving gas", "is": "a molecule of H₂O", "lengths_Å": {"O96–H97": 0.96}, "stiff_vibrations_per_cm": [1629, 3778, 3882], "bonded_neighbours_Å": {"O96": "H97 0.96, H98 0.96", "H97": "O96 0.96"}, "bader_charges_e": {"O96": -1.25, "H97": 0.62}, "homo_lumo_gap_eV": {"r²SCAN+rVV10": 7.19, "HSE06-D3(BJ)": 7.95}}, {"state": "the adsorbed complex", "is": "a minimum off the path, the lowest that was found with the gas whole, which may lie at another site", "energy_eV": -0.34, "lengths_Å": {"O96–H97": 0.96, "H97–O63": 2.01, "H98–O53": 2.21}, "stiff_vibrations_per_cm": [1611, 3735, 3842], "bonded_neighbours_Å": {"O53": "Si41 1.63, Si52 1.64", "O63": "Si48 1.64, Si74 1.64", "O96": "H98 0.96, H97 0.96", "H97": "O96 0.96", "H98": "O96 0.96"}, "bader_charges_e": {"O53": -1.62, "O63": -1.62, "O96": -1.25, "H97": 0.63, "H98": 0.61, "sum over the atoms from the gas": -0.01}, "gap_eV": {"r²SCAN+rVV10": 5.97, "HSE06-D3(BJ)": 7.15}, "dipole_e_Å": -0.75}, {"state": "the path's start", "is": "a minimum", "energy_eV": -0.2, "lengths_Å": {"Si74–O96": 3.13, "O78–H97": 3.15, "O96–H97": 0.96, "Si74–O78": 1.62}}, {"state": "the saddle", "is": "a saddle", "energy_eV": 0.89, "lengths_Å": {"Si74–O96": 1.79, "O78–H97": 1.43, "O96–H97": 1.06, "Si74–O78": 2.09}, "angles_deg": {"H97–O96–Si74": 91, "O78–Si74–O96": 71, "O96–H97–O78": 129, "Si74–O78–H97": 70}, "imaginary_wavenumber_per_cm": 413, "stiff_vibrations_per_cm": [1369, 2458, 3745], "bonded_neighbours_Å": {"Si74": "O77 1.60, O63 1.63, O96 1.79, O78 2.09, F94 1.60", "O78": "Si71 1.60, Si74 2.09", "O96": "H98 0.97, H97 1.06, Si74 1.79", "H97": "O96 1.06"}, "bader_charges_e": {"Si74": 3.25, "O78": -1.55, "O96": -1.4, "H97": 0.68, "sum over the atoms from the gas": -0.01}, "gap_eV": {"r²SCAN+rVV10": 6.26, "HSE06-D3(BJ)": 7.35}, "dipole_e_Å": -0.5}, {"state": "the path's end", "is": "a minimum", "energy_eV": -1.02, "lengths_Å": {"Si74–O96": 1.62, "O78–H97": 0.97, "O96–H97": 1.95, "Si74–O78": 4.24}, "stiff_vibrations_per_cm": [3689, 3805], "bonded_neighbours_Å": {"Si74": "F94 1.57, O77 1.61, O63 1.62, O96 1.62", "O78": "H97 0.97, Si71 1.59", "O96": "H98 0.96, Si74 1.62", "H97": "O78 0.97"}, "bader_charges_e": {"Si74": 3.25, "O78": -1.48, "O96": -1.47, "H97": 0.69, "sum over the atoms from the gas": -0.09}, "gap_eV": {"r²SCAN+rVV10": 6.48, "HSE06-D3(BJ)": 7.64}, "dipole_e_Å": -0.82}]}, "structures": {"about": "Positions in Å of the reacting groups and the atoms that hold them, with the vacuum along +z. The minima and saddles are r²SCAN+rVV10's. The slab is periodic in its plane, so two bonded atoms may be printed a cell apart.", "the path's start": "O63 7.09 2.84 13.47; Si71 10.24 0.71 14.45; Si74 7.35 1.92 14.81; O77 6.14 0.87 14.87; O78 8.72 1.06 14.80; F94 7.28 2.89 16.04; O96 7.50 0.37 17.51; H97 8.29 -0.15 17.67; H98 7.65 1.19 18.00", "the saddle": "O63 7.08 2.86 13.43; Si71 10.14 0.69 14.42; Si74 6.91 2.23 14.92; O77 6.05 0.87 14.97; O78 8.62 1.03 14.79; F94 5.90 3.34 15.48; O96 7.83 2.34 16.44; H97 8.59 1.71 16.05; H98 8.12 3.24 16.67", "the path's end": "O63 6.80 3.20 13.24; Si71 10.81 0.38 14.59; Si74 6.40 2.57 14.68; O77 5.60 1.19 14.45; O78 9.87 0.45 15.87; F94 5.45 3.62 15.36; O96 7.65 2.19 15.63; H97 8.95 0.74 15.78; H98 8.23 2.91 15.89"}, "notes_on_the_results": {"doubts": ["This is one patch of 1.5 nm² of one glass, whose sites differ from each other and from other patches'. It has strained small rings, and hollows about 5 Å deep. Its highest filled level lies at its back."]}, "run_times": ["search for the lowest product with the learned potential PET-MAD and D3(BJ) (98 atoms): 576 s on 16 vCPUs (AMD EPYC).", "search for the step's paths with the learned potential PET-MAD and D3(BJ) (98 atoms): 1,594 s on 16 vCPUs (AMD EPYC).", "starts for a second search with the learned potential PET-MAD and D3(BJ) (98 atoms): 382 s on 8 vCPUs (AMD EPYC).", "searches for saddles and their ends with a learned potential, and not DFT (98 atoms): 68 s on one shared H100.", "single points on a second search's paths with the learned potential PET-MAD and D3(BJ) (98 atoms): 91 s on 4 vCPUs (AMD EPYC).", "first guesses at the step's saddles with the learned potential PET-MAD and D3(BJ) (98 atoms): 236 s on 16 vCPUs (Intel Xeon).", "relaxations with a learned potential, and not DFT (98 atoms): 69 s on one shared H100.", "checks of the proposed structures with the learned potential PET-MAD and D3(BJ) (98 atoms): 22 s on 8 vCPUs (AMD EPYC).", "single points of a molecule or a capped cluster in HSE06-D3(BJ), ωB97M-V, r²SCAN+rVV10, in a triple-zeta basis, in PySCF, 5 runs (3 to 14 atoms): 12 to 79 s each on 8 vCPUs (AMD EPYC).", "CCSD(T) of a molecule or a capped cluster in a triple-zeta basis, with MP2 in a quadruple-zeta one, in PySCF, 2 runs (3 to 11 atoms): 6 to 111 s each on 8 vCPUs (AMD EPYC).", "CCSD(T) of a molecule or a capped cluster in a triple-zeta basis, with MP2 in a quadruple-zeta one, in PySCF, 3 runs (14 atoms): 180 to 221 s each on 16 vCPUs (AMD EPYC)."]}